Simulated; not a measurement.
{"series": "Core levels of rutile TiO₂(110)", "what_changes": "how the surface is ended", "about": "These values are gathered from the members' own records, and the series may have further members that aren't given here. A pair of members is compared in the methods that have both. The methods disagree on it if two put it in opposite orders, each by more than any stated margin, and it's otherwise too close to tell if one is within that margin. Signs are counted likewise. A percentage is null where the mean size is within the margin. Agreement between methods doesn't show that they're right.", "quantities": [{"quantity": "shift from the substrate's own line, of a top atom of the substrate's anion, in eV", "methods_and_checks": ["Plane-wave PAW DFT in VASP 6.6.1, as the difference of total energies with and without a core hole, corrected on a surface for the hole's periodic images. Each functional takes the same structure, which r²SCAN+rVV10 in our DFT code relaxed, mostly from a learned potential's proposal. Each element's binding energies are tied to one measured line, so the functionals' agreement on their size shows little, and it's their changes between members that test them. The runs have a frozen core, and on our test molecules r²SCAN's 2p shifts of Al, Si, P and S were on average 6 to 7% larger than all-electron PySCF's, by up to 0.6 eV, and some metals' were off by as large a share or more. A small shift whose initial- and final-state parts nearly cancel can be off by a larger one. A member with unlike atoms of an element gives the sort that its note names. Unless the quantity names an element, that atom can be of another element from one member to the next, as the one that binds comes first. Outside metals each face has its own zero, its vacuum level, so a change of binding energy between faces includes that of their potentials, and spectra wouldn't show it as it stands. Members can differ in their site and coverage, and their own records have the known errors."], "members": [{"member": "bare rutile TiO₂(110)", "note": "1s of O bonded to 2 Ti", "r²SCAN": -0.72, "HSE06": -0.77, "PBEsol": -0.65}, {"member": "chlorinated rutile TiO₂(110), with 2.6 terminal Cl and 2.6 bridging Cl per nm²", "note": "1s of O bonded to 2 Ti; its own record has a doubt; its sort is unchecked against measurements", "r²SCAN": -0.28, "HSE06": -0.32, "PBEsol": -0.21}, {"member": "fluorinated rutile TiO₂(110), with 5.2 terminal F and 5.2 bridging F per nm²", "note": "1s of O bonded to 3 Ti; only the highest 12 of the 18 such atoms; its sort is unchecked against measurements", "r²SCAN": 0.38, "HSE06": 0.4, "PBEsol": 0.37}], "agreement": {"margin": 0.1, "all methods": {"on_each_member's_sign": {"agree": 3, "disagree": 0}, "on_each_pair's_order": {"agree": 3, "disagree": 0}}, "HSE06 against r²SCAN": {"on_each_member's_sign": {"agree": 3, "disagree": 0}, "on_each_pair's_order": {"agree": 3, "disagree": 0}, "mean_difference": -0.0233, "mean_absolute_difference_as_percent_of_the_mean_size": 8.0, "mean_absolute_difference_in_changes_between_members_as_percent_of_their_mean_size": 6.4}, "PBEsol against r²SCAN": {"on_each_member's_sign": {"agree": 3, "disagree": 0}, "on_each_pair's_order": {"agree": 3, "disagree": 0}, "mean_difference": 0.0433, "mean_absolute_difference_as_percent_of_the_mean_size": 10.9, "mean_absolute_difference_in_changes_between_members_as_percent_of_their_mean_size": 7.3}}}, {"quantity": "shift from the substrate's own line, of a top atom of the substrate's cation, metal or semiconductor, in eV", "methods_and_checks": ["Plane-wave PAW DFT in VASP 6.6.1, as the difference of total energies with and without a core hole, corrected on a surface for the hole's periodic images. Each functional takes the same structure, which r²SCAN+rVV10 in our DFT code relaxed, mostly from a learned potential's proposal. Each element's binding energies are tied to one measured line, so the functionals' agreement on their size shows little, and it's their changes between members that test them. The runs have a frozen core, and on our test molecules r²SCAN's 2p shifts of Al, Si, P and S were on average 6 to 7% larger than all-electron PySCF's, by up to 0.6 eV, and some metals' were off by as large a share or more. A small shift whose initial- and final-state parts nearly cancel can be off by a larger one. A member with unlike atoms of an element gives the sort that its note names. Unless the quantity names an element, that atom can be of another element from one member to the next, as the one that binds comes first. Outside metals each face has its own zero, its vacuum level, so a change of binding energy between faces includes that of their potentials, and spectra wouldn't show it as it stands. Members can differ in their site and coverage, and their own records have the known errors."], "members": [{"member": "bare rutile TiO₂(110)", "note": "2p3/2 of Ti bonded to 6 O", "r²SCAN": -0.54, "HSE06": -0.63, "PBEsol": -0.48}, {"member": "chlorinated rutile TiO₂(110), with 2.6 terminal Cl and 2.6 bridging Cl per nm²", "note": "2p3/2 of Ti bonded to 5 O and Cl; its own record has a doubt; its sort is unchecked against measurements", "r²SCAN": -0.16, "HSE06": -0.25, "PBEsol": -0.13}, {"member": "fluorinated rutile TiO₂(110), with 5.2 terminal F and 5.2 bridging F per nm²", "note": "2p3/2 of Ti bonded to F and 5 O; its sort is unchecked against measurements", "r²SCAN": 0.32, "HSE06": 0.32, "PBEsol": 0.31}], "agreement": {"margin": 0.1, "all methods": {"on_each_member's_sign": {"agree": 3, "disagree": 0}, "on_each_pair's_order": {"agree": 3, "disagree": 0}}, "HSE06 against r²SCAN": {"on_each_member's_sign": {"agree": 3, "disagree": 0}, "on_each_pair's_order": {"agree": 3, "disagree": 0}, "mean_difference": -0.06, "mean_absolute_difference_as_percent_of_the_mean_size": 17.6, "mean_absolute_difference_in_changes_between_members_as_percent_of_their_mean_size": 10.5}, "PBEsol against r²SCAN": {"on_each_member's_sign": {"agree": 3, "disagree": 0}, "on_each_pair's_order": {"agree": 3, "disagree": 0}, "mean_difference": 0.0267, "mean_absolute_difference_as_percent_of_the_mean_size": 9.8, "mean_absolute_difference_in_changes_between_members_as_percent_of_their_mean_size": 8.1}}}]}